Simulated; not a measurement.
{"formula": "Cu2MgIn2S5", "space_group": "Cm", "property": "refractive index and optical absorption", "method": {"name": "r²SCAN by independent particles, moved to HSE06's gap, without excitons, local fields, phonons or spin–orbit coupling", "program": "dft", "known_error": "In our tests on 54 crystals with direct gaps over 1.2 eV, it missed the refractive index measured below the gap by 3% on average, while Abbe numbers were about a quarter too high, and absorption near the edge was often only half the measured."}, "notes": ["The onsets share the error of HSE06's gap. In our tests on 80 compounds of Cu or Ag, HSE06 missed the measured gap by 0.35 eV on average, and was usually too narrow.", "The remaining notes are on the crystal's structure and ground state.", "r²SCAN puts Cu's and Ag's filled d levels too high, so such a compound's gap is typically 0.6 to 1.1 eV too narrow, and can close."], "caution": "Some of these results are doubtful; see the notes after them.", "structure": {"cell": {"a": 20.493, "b": 3.955, "c": 5.513, "beta": 105.53}, "sites": [["Cu", "2a", 0, 0, 0], ["Cu", "2a", 0.1955, 0, 0.1992], ["Mg", "2a", 0.4038, 0, 0.4138], ["In", "2a", 0.5959, 0, 0.6058], ["In", "2a", 0.7974, 0, 0.8161], ["S", "2a", 0.0982, 0, 0.3319], ["S", "2a", 0.2945, 0, 0.5333], ["S", "2a", 0.4983, 0, 0.7833], ["S", "2a", 0.6974, 0, 0.9842], ["S", "2a", 0.9038, 0, 0.1547]], "relaxed_in": "r²SCAN", "starting_structure": "a calculated one, made by putting other elements into a structure from the Materials Project or the Crystallography Open Database and relaxing it with the learned potential PET-OMat"}, "values": {"refractive_index_at_long_wavelengths": 2.53, "electronic_permittivity": 6.4, "refractive_index_at_589_nm": 2.69, "refractive_index_at_589_nm_by_polarisation": {"along b": 2.59, "at 40° from c": 2.71, "at 24° from a": 2.77}, "birefringence_at_long_wavelengths": 0.076, "birefringence_at_589_nm": 0.179, "abbe_number": null, "onset_of_direct_absorption_at_1_per_μm_eV": 1.4, "onset_above_band_gap_eV": 0.14, "onset_of_direct_absorption_at_10_per_μm_eV": 2.55, "direct_absorption_at_589_nm_per_μm": 5.8, "efficiency_of_an_ideal_solar_cell_0.5_μm_thick_by_direct_absorption_percent": 29.0}, "ground_state": {"method": "r²SCAN", "program": "dft", "energy_above_hull_meV_per_atom": 23, "magnetic_order": "none"}, "notes_on_the_results": {"notes": ["Every transition is moved up by 0.84 eV, which makes the least direct gap 1.26 eV, as in HSE06. That is also its band gap, to within 0.02 eV.", "The transition across r²SCAN's least direct gap, at Γ, is weak: its Kane energy 2|p|²/m is 0.58 eV, as a mean over polarisations. The first transition at that point whose mean Kane energy is 1 eV or more lies 0.24 eV higher.", "Some polarisation reaches 1 per μm at 1.27 eV, and at 1.58 eV all of them do, a spread of 0.31 eV.", "Up to 8 eV, the mean ε₂, smoothed, has peaks of 3.6 at 3.3 eV and 7.3 at 5.9 eV.", "Light of 589 nm lies above the direct gap, so the index there is the real part of a complex one, which we haven't tested and which can change fast with the wavelength. The mean index rises by 0.0723 from 656 to 486 nm, for an Abbe number of 23.4, which doesn't count, since the crystal absorbs at or near those wavelengths.", "Sunlight (AM1.5G) offers 37.3 mA/cm² above the band gap of 1.26 eV, of which a film 500 nm thick on a mirror, with no reflection at its front, absorbs 32.9. With only the radiative loss of a perfect absorber with that gap, a film's efficiency would be 29.0%. That is as uncertain as the absorption near the edge.", "The shift exceeds the gap that it corrects, so the strength of the absorption near the edge is uncertain."]}, "run_times": {"this_property": ["HSE06 single point (10 atoms, 100 k-points): 1.9 min on 16 vCPUs (AMD EPYC).", "r²SCAN single point with independent-particle optics, 2 runs (10 atoms, 160 k-points): 36 s (1 k-point for the optics, 13 empty bands) and 7.8 min (42 empty bands) on 4 vCPUs (AMD EPYC).", "Together these used 65 vCPU-minutes."]}}